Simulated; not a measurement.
{"formula": "Sc5As4Se", "space_group": "Immm", "property": "surface energy and work function", "of": {"face": "(0 1 1)", "terminations": ["Se, with Sc at 0.55 Å beneath it as cut", "Sc, with As at 0.50 Å, Sc at 1.03 Å, As at 1.56 Å, Sc at 2.08 Å, As at 2.60 Å, Sc at 3.13 Å and As at 3.65 Å beneath it as cut"]}, "method": {"name": "r²SCAN on a slab", "program": "dft", "known_error": "In our r²SCAN tests, work functions were 0.2 eV too low on average and up to 0.7 (37 faces of 16 crystals), and five elements' mean surface energies within 21% of measurement; compounds' are untested."}, "notes": ["The surface stress is rough: in our test on one face of a metal, it went from 0.8 to 1.9 N/m with the mesh and the thickness.", "The cut breaks 10.3 Sc–As (2.73 to 2.74 Å) and 7.7 Sc–Se (2.73 to 2.81 Å) bonds per nm², for the two new faces together.", "The slab's two sides differ, so its energy and stress are their means, and any pair of numbers is in the order of the terminations.", "The slab is bare and stoichiometric. A learned potential (PET-OMat) chose its cut and starting positions, from which r²SCAN relaxed it, with its middle held. A reconstruction may have been missed, and no other thickness was tried."], "values": {"mean_surface_energy_J_per_m2": 1.08, "work_function_eV": [4.72, 3.09], "mean_tensile_surface_stress_averaged_over_directions_N_per_m": 0.8, "outer_atoms_move_out_from_slab_middle_A": [{"Se": 0.04}, {"Sc": -0.26}]}, "structure": {"cell": {"a": 3.871, "b": 5.467, "c": 19.35}, "sites": [["Sc", "2a", 0, 0, 0], ["Sc", "4i", 0, 0, 0.1993], ["Sc", "4i", 0, 0, 0.395], ["As", "4j", 0.5, 0, 0.0991], ["As", "4j", 0.5, 0, 0.2995], ["Se", "2d", 0.5, 0, 0.5]], "relaxed_in": "r²SCAN", "starting_structure": "a calculated one from the Alexandria database", "slab": {"atoms": 30, "thickness_A": 15.8, "surface_cell": {"a": 3.87, "b": 10.24, "gamma": 79.1}}}, "ground_state": {"method": "r²SCAN", "program": "dft", "energy_above_hull_meV_per_atom": 3, "magnetic_order": "none"}, "notes_on_the_results": {"notes": ["Another cut of this face gives 0.93 J/m²."]}, "run_times": {"this_property": ["The learned potential PET-OMat, first guess at the structure, which DFT may not use (10 atoms): 10 s on 4 vCPUs (AMD EPYC).", "The learned potential PET-OMat, screening and relaxations of candidate slabs, 3 runs (at most 112 atoms): from 48 s (1 face) to 3.2 min (14 faces) on 16 vCPUs (AMD EPYC), summing to 5.0 min.", "r²SCAN relaxation in a fixed cell, 4 runs (cell with vacuum): from 35 s (40 atoms, 35 k-points, 4 steps) to 1.8 min (60 atoms, 20 k-points, 4 steps) on 16 vCPUs (AMD EPYC), summing to 4.6 min.", "r²SCAN single point, 8 runs: from 27 s (10 atoms, 1,008 k-points) to 2.5 min (60 atoms, 42 k-points, cell with vacuum) on 16 vCPUs (AMD EPYC), summing to 9.3 min.", "Together these used 5.0 vCPU-hours.", "These runs were for 4 cuts of its faces together."]}}